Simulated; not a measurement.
{"formula": "LaNiGa", "space_group": "Pnma", "property": "Bader charges", "method": {"name": "r²SCAN, with Bader's analysis of the density", "program": "our DFT code", "known_error": "In our tests on over 100 crystals, our DFT code's and VASP's mean charges of an element differed by 0.01 e in the median, and by about 0.3 e at most, in perchlorates, where our DFT code's match a calculation with all the electrons."}, "notes": ["A Bader charge is not an oxidation state: in a salt it's usually smaller, and in an alloy it also counts how the atoms share the space.", "Our own script averages the atoms' charges, and gives any maximum of the density on a bond between two like atoms of a non-metal or metalloid to those atoms.", "Electrons between the atoms, as in an electride, count as an atom's unless the density has a maximum there."], "caution": "The crystal's structure or ground state is in some doubt; see the notes after the results.", "values": {"mean_charges_e": {"La": 1.23, "Ni": -0.77, "Ga": -0.45}, "mean_basin_volumes_Å3": {"La": 22.0, "Ni": 17.4, "Ga": 19.3}}, "structure": {"cell": {"a": 7.529, "b": 4.624, "c": 6.749}, "sites": [["La", "4c", 0.0352, 0.25, 0.1768], ["Ni", "4c", 0.3502, 0.25, 0.9192], ["Ga", "4c", 0.1778, 0.25, 0.6096]], "relaxed_in": "r²SCAN", "starting_structure": "a guess, made by putting other elements into a known structure and scaling its cell"}, "ground_state": {"method": "r²SCAN", "program": "our DFT code", "energy_above_hull_meV_per_atom": 41, "magnetic_order": "none"}, "notes_on_the_results": {"notes": ["The remaining notes are on the crystal's structure and ground state.", "The crystal's relaxation moved far from the starting structure.", "The crystal lies 41 meV per atom above another structure of this formula, one from the Materials Project in space group P2_1/c."]}, "run_times": {"this_property": ["Our DFT code, r²SCAN single point with Bader charges (12 atoms, 400 k-points): 20 s on 16 vCPUs (Intel Xeon)."]}}